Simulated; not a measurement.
{"formula": "PuBr3", "space_group": "C2/m", "property": "relaxed structure and formation energy", "method": {"name": "r²SCAN+rVV10", "program": "dft", "known_error": "On compounds of Pa to Cm in our tests, with or without rVV10, it missed over 50 measured formation enthalpies by 0.07 to 0.08 eV per atom and 147 volumes by 2.2% on average."}, "notes": ["The values with spin–orbit coupling rest on a further run, with no atom moved and the spins started along c. All the others leave it out. With Pa to Cm we haven't tested the coupling's effect on the formation energy against measurement, and it can differ much between functionals and between programs.", "The hull is built from a list of measured and predicted phases of these elements, in the same method. Most of those were relaxed by a learned potential and then loosely by DFT, which in a few left the potential's cell as it was.", "In our tests the cohesive energies of Th to Cm missed by up to 1 eV per atom.", "The density takes Pu's mass number as 244.", "A label such as Br1 counts that element's sites, in the structure's order.", "A partly filled 5f shell has several states in r²SCAN, and a calculation can end in one that is up to 0.1 eV per atom above the lowest, with another gap and another ranking of the magnetic orders.", "The moments on plutonium are the spins alone, without the orbital moment, which opposes the spin and is usually as large or larger. The real moments on plutonium, and their order, may be quite different, or they may vanish. With five 5f electrons plutonium's real moment is about 1 μB at most, and with six it is zero, so a larger spin here doesn't mean a larger real moment.", "Plutonium has no stable isotope, so this crystal is radioactive.", "r²SCAN+rVV10 can choose the wrong magnetic order, or give one to a crystal that really has none."], "caution": "Some of these results are doubtful; see the notes after them.", "values": {"formation_energy_eV_per_atom": -1.936, "energy_above_hull_meV_per_atom": 0, "cohesive_energy_eV_per_atom": 3.97, "band_gap_eV": 0.6, "gap_is_direct": true, "least_direct_gap_eV": 0.6, "density_g_per_cm3": 6.8, "volume_Å3_per_atom": 29.55, "magnetic_order": "ferromagnetic", "kind_of_order_is_decided_in_this_method": false, "net_moment_μB_per_formula_unit": 5.0, "formation_energy_with_spin_orbit_eV_per_atom": -1.907, "band_gap_with_spin_orbit_eV": 0.55, "dimensions_of_bonding": 2, "is_polar": false, "nearest_neighbours_Å": {"Pu–Br": 2.89}, "neighbours": {"Pu": "8 Br at 2.89 to 3.15 Å", "Br1": "3 Pu (2 at 3.02 and 1 at 3.15 Å)", "Br2": "3 Pu (2 at 3.01 and 1 at 3.10 Å)", "Br3": "2 Pu at 2.89 Å (90° apart)"}, "lowest_mixture_of_other_formulas": [{"formula": "Pu2Br5", "space_group": "P2_1/m", "share_of_atoms": 0.583, "formation_energy_eV_per_atom": -1.935, "structure_is_by_analogy": true}, {"formula": "PuBr4", "space_group": "C2/c", "share_of_atoms": 0.417, "formation_energy_eV_per_atom": -1.583, "structure_is_by_analogy": true}], "energy_above_that_mixture_meV_per_atom": -148}, "measured": ["Measured on PuBr3 (Cmcm): density 6.75 g/cm³ (298 K, X-ray).", "Measured on PuBr3 (orthorhombic, Cmcm): density 6.69 g/cm³ (293 K).", "Measured on PuBr3 (PuBr3 type, Cmcm): density 6.69 g/cm³.", "Measured on PuBr3 (Cmcm): formation enthalpy -793.3 kJ/mol (298 K).", "Measured on PuBr3 (Cmcm): formation enthalpy -187.7 kcal/mol, or -2.035 eV/atom (298 K).", "Measured on PuBr3 (Cmcm): formation enthalpy -187.8 kcal/mol (298 K)."], "structure": {"cell": {"a": 12.681, "b": 4.083, "c": 9.132, "beta": 90.47}, "sites": [["Pu", "4i", 0.2405, 0, 0.2483], ["Br", "4i", 0.1454, 0, 0.5661], ["Br", "4i", 0.1461, 0, 0.9335], ["Br", "4i", 0.4211, 0, 0.7497]], "relaxed_in": "r²SCAN+rVV10", "before_relaxation": {"source": "a calculated one from the Materials Project", "space_group": "C2/m", "cell": {"a": 13.193, "b": 4.098, "c": 9.2, "beta": 90.46}, "sites": [["Pu", "4i", 0.2401, 0, 0.2481], ["Br", "4i", 0.1491, 0, 0.5673], ["Br", "4i", 0.1498, 0, 0.9326], ["Br", "4i", 0.4149, 0, 0.7493]]}}, "notes_on_the_results": {"notes": ["DFT reaches this structure both by itself and after a learned potential has taken the relaxation's first steps. No distortion of lower symmetry was looked for, except any that an order of spins or orbitals brings, so the crystal may be unstable against one.", "Through its 8 Br, Pu shares faces with 2 Pu, and edges with 4 Pu.", "The strongest bonds, judged by their lengths, form layers, and the shortest contact between those is Br–Br at 3.87 Å.", "The formation energy is relative to distorted δ-Pu (not its usual form, antiferromagnetic in r²SCAN+rVV10, unlike the real metal) and solid Br₂.", "Another structure of this formula, one built by analogy with a form of UBr₃, in space group P2_1/m, lies 3 meV per atom above the crystal, which counts as a tie, and has nearly the same volume.", "The magnetic order is undecided, since the lowest states are too close to rank with confidence.", "The gap depends on the order: in r²SCAN+rVV10 and on the same k-points, another state, with opposed spins and no net moment, has a gap that is 0.05 eV wider.", "The band gap is direct, at the zone-boundary point k = (1, 0, 0). Both edges of the gap belong to the majority spin. r²SCAN puts the filled 5f levels of plutonium too high and the empty ones too low, so the real gap may be much wider than r²SCAN's, as it was by 1.5 to 2 eV in our tests of three dioxides. Here k is in the reciprocal axes of the conventional cell.", "Spin–orbit coupling changes the gap by at most a third, and on average narrows the direct gaps by under a third of the least one, so the bands are taken not to be inverted by it."]}, "run_times": {"relaxation_and_ground_state": ["r²SCAN+rVV10 single point, 7 runs (8 atoms, spin-polarised): from 55 s (96 k-points, light settings) to 2.1 min (40 k-points) on 4 vCPUs (AMD EPYC), summing to 9.2 min.", "r²SCAN+rVV10 single point, 11 runs (spin-polarised): from 14 s (16 atoms, 48 k-points, light settings) to 2.6 min (16 atoms, 84 k-points) on 16 vCPUs, summing to 9.8 min.", "r²SCAN+rVV10 relaxation, 8 runs (spin-polarised): from 78 s (8 atoms, 162 k-points, 2 steps) to 4.0 min (16 atoms, 48 k-points, 5 steps) on 16 vCPUs, summing to 19 min.", "r²SCAN+rVV10 relaxation (16 atoms, 84 k-points, spin-polarised, 7 steps): 5.9 min on 32 vCPUs (AMD EPYC).", "r²SCAN+rVV10 single point with band energies, 2 runs (8 atoms, 160 k-points, spin-polarised): 55 s (bands at 5 k-points) and 64 s (bands at 169 k-points) on 16 vCPUs.", "r²SCAN+rVV10 single point with band energies (8 atoms, 48 k-points, bands at 16 k-points, spin-polarised): 1.8 min on 4 vCPUs (AMD EPYC).", "r²SCAN+rVV10+SOC single point with band energies, 2 runs (8 atoms, 48 k-points): 2.5 min (bands at 16 k-points) and 4.0 min (with a search for the band edges over many further k-points) on 16 vCPUs (AMD EPYC).", "Together these used 14 vCPU-hours."]}}